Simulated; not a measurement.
{"formula": "InCrO2", "space_group": "R-3m", "property": "band gap", "method": {"name": "HSE06, without phonons or spin–orbit coupling", "program": "dft", "known_error": "In our tests HSE06 left no gap in two magnets that are measured to have one of about 1 eV or more."}, "notes": ["The calculation keeps the crystal's symmetry, so it could miss a gap that needs orbitals or charges to order, or atoms to pair.", "The remaining notes are on the crystal's structure and ground state.", "r²SCAN+U can choose the wrong magnetic order, or give one to a crystal that really has none."], "caution": "The crystal's structure or ground state is in some doubt; see the notes after the results.", "values": {"band_gap_eV": 0.0, "sizes_of_the_largest_moments_within_atomic_spheres_μB": {"Cr": 2.47}}, "structure": {"cell": {"a": 2.992, "c": 19.562}, "sites": [["In", "3a", 0, 0, 0], ["Cr", "3b", 0, 0, 0.5], ["O", "6c", 0, 0, 0.1149]], "relaxed_in": "r²SCAN+U (U = 1 eV on Cr)", "starting_structure": "a calculated one from the Alexandria database"}, "ground_state": {"method": "r²SCAN+U", "program": "dft", "energy_above_hull_meV_per_atom": 23, "band_gap_eV": 0.0, "magnetic_order": "antiferromagnetic"}, "notes_on_the_results": {"notes": ["The bands touch, cross or nearly do, so any gap is under 0.05 eV.", "The band edges aren't followed once the gap has closed, so how far the bands overlap or have crossed is unknown.", "The remaining notes are on the crystal's structure and ground state.", "In its magnetic order, a distortion strains the crystal by up to 0.2% and shifts atoms by up to 0.01 Å, which is averaged out in the structure that is given.", "The crystal comes out as a metal with its U, which suits insulators: a U favours moments, and an order of charges or orbitals that would open a gap can be missed."]}, "run_times": {"this_property": ["HSE06 single point with band energies, 2 runs (16 atoms, 72 k-points, bands at 10 k-points, spin-polarised): 90 s to 1.7 min each on 16 vCPUs (AMD EPYC).", "PBEsol+U single point, 6 runs (16 atoms, 12 k-points, spin-polarised): 6 to 11 s each on 4 vCPUs (AMD EPYC), summing to 54 s.", "PBEsol+U search for the lowest filling of the orbitals (16 atoms, 12 k-points, spin-polarised, light settings): 20 s on 4 vCPUs (AMD EPYC).", "Together these used 56 vCPU-minutes."]}}